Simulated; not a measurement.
{"formula": "IrIn6", "space_group": "P4/mmm", "property": "orbital make-up of the electronic states", "method": {"name": "r²SCAN, with Löwdin's projections of the states", "program": "our DFT code", "known_error": "In our tests on 61 crystals, our DFT code and VASP agreed within 0.05 eV on a centre and 1 point on a share nine times in ten, but another choice of orbitals often changes a share by 10 to 60% of itself, and typically moves a centre by 0.1 eV, or by 0.3 for an early metal's d and 0.7 for a metal's p."}, "notes": ["Our DFT code projects the states on free atoms' orbitals, made orthogonal by Löwdin's method, and our own script averages over energy, so counts and shares are approximate.", "A shell's centre is the mean energy of the middle 80% of its filled states, over all its element's atoms, and its marks are the means around their 10% and 90% points. Its count includes its share of the bonds, so a formally empty shell has one too.", "Energies are from the Fermi level, and states are counted down to −12 eV, or −17 for In 5s and In 5p. A shell may have gaps between its marks, so its centre is a mean and needn't be a level. Weight in a distant band can pull a mark far out, and the centre too.", "Densities of states are of both spins, and are converged to about 5%, except beside narrow peaks and in dips. Those at the Fermi level are averaged over about 0.1 eV, so beside a steep edge they take in its tail.", "The rest of the states lies in shells that aren't named, such as most elements' outer s, or in no orbital, as between the atoms. Most metals' empty p shells aren't projected on, so their neighbours' counts and shares take in part of that weight.", "These states are calculated without spin–orbit coupling, which would split In 5p and Ir 5d."], "values": {"filled_shells": {"Ir 5d": {"electrons_per_atom": 8.2, "centre_eV": -2.65, "lower_mark_eV": -4.6, "upper_mark_eV": -1.2}, "In 5s": {"electrons_per_atom": 1.2, "centre_eV": -5.12, "lower_mark_eV": -8.7, "upper_mark_eV": -1.2}, "In 5p": {"electrons_per_atom": 1.8, "centre_eV": -3.81, "lower_mark_eV": -8.0, "upper_mark_eV": -0.8}}, "states_at_the_fermi_level_per_eV_per_atom": 0.42, "mean_states_per_eV_per_atom_in_ranges_from_the_fermi_level": {"−1.5 to 0 eV": 0.42, "−0.3 to 0 eV": 0.36, "0 to 0.3 eV": 0.46, "0 to 1.5 eV": 0.48}, "shares_at_the_fermi_level_percent": {"In 5p": 57, "In 5s": 21, "Ir 5d": 17, "the rest": 5}, "states_at_the_fermi_level_per_eV_per_atom_of_its_element": {"Ir 5d": 0.52, "In 5s": 0.1, "In 5p": 0.28}}, "structure": {"cell": {"a": 4.58, "c": 8.04}, "sites": [["Ir", "1a", 0, 0, 0], ["In", "1b", 0, 0, 0.5], ["In", "1d", 0.5, 0.5, 0.5], ["In", "4i", 0, 0.5, 0.1926]], "relaxed_in": "r²SCAN", "starting_structure": "a calculated one from the Alexandria database"}, "ground_state": {"method": "r²SCAN", "program": "our DFT code", "energy_above_hull_meV_per_atom": 84, "magnetic_order": "none"}, "notes_on_the_results": {"notes": ["Within 1.5 eV of the Fermi level the density of states, per eV and atom and averaged over about 0.1 eV, is highest (0.63) at +0.40 eV. Within 1.5 eV of the Fermi level it is lowest (0.32) at −0.25 eV."]}, "run_times": {"this_property": ["Our DFT code, r²SCAN single point with density of states (7 atoms, 320 k-points, 1,568-point k-mesh for the density of states): 37 s on 4 vCPUs (AMD EPYC)."]}}